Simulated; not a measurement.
{"series": "Permittivity and gap: perovskite AZrO₃ with 1 Sc for Zr and 1 Ta for Zr in 8 formula units, in the lowest arrangement found, stress-free", "what_changes": "A", "about": "These values are gathered from the members' own records, and the series may have further members that aren't given here. A pair of members is compared in the methods that have both. The methods disagree on it if two put it in opposite orders, each by more than any stated margin, and it's otherwise too close to tell if one is within that margin. Signs are counted likewise. A percentage is null where the mean size is within the margin. Agreement between methods doesn't show that they're right.", "quantities": [{"quantity": "1000 over the mean static permittivity", "methods_and_checks": ["DFT in VASP at 0 K, in small ordered cells, from structures that the learned potential PET-MAD proposed. Each functional has its own relaxations. A ferroelectric cell's permittivity is that of one frozen domain. So a dopant or strain that makes it more polar can lower it here, and yet raise it at room temperature, by bringing the Curie point nearer. No such permittivity has a check against measurements. Of the checks against measurements that bear on such cells, r²SCAN+rVV10 passed 2 and missed 1, as the members' records say. It missed the check of changes with doping and alloying. A doped cell is one arrangement in one shape of cell, either of which can decide the sign of a change."], "members": [{"member": "Ba", "note": "As the cell repeats, its added Ta and Sc atoms form endless rows of sites under 4 Å apart. Its own record lists a doubt.", "r²SCAN+rVV10": 19.4, "PBEsol": 16.6, "LDA": 19.2}, {"member": "Sr", "note": "As the cell repeats, its added Ta and Sc atoms form endless rows of sites under 4 Å apart. Its own record lists a doubt.", "r²SCAN+rVV10": 27.9, "PBEsol": 25.8, "LDA": 29.3}], "agreement": {"margin": 0.4, "all methods": {"on_each_member's_sign": {"agree": 2, "disagree": 0}, "on_each_pair's_order": {"agree": 1, "disagree": 0}}, "PBEsol against r²SCAN+rVV10": {"on_each_member's_sign": {"agree": 2, "disagree": 0}, "on_each_pair's_order": {"agree": 1, "disagree": 0}, "mean_difference": -2.45, "mean_absolute_difference_as_percent_of_the_mean_size": 10.4, "mean_absolute_difference_in_changes_between_members_as_percent_of_their_mean_size": 8.2}, "LDA against r²SCAN+rVV10": {"on_each_member's_sign": {"agree": 2, "disagree": 0}, "on_each_pair's_order": {"agree": 1, "disagree": 0}, "mean_difference": 0.6, "mean_absolute_difference_as_percent_of_the_mean_size": 3.4, "mean_absolute_difference_in_changes_between_members_as_percent_of_their_mean_size": 18.8}}}, {"quantity": "the permittivity between fields of ±1 MV/cm along the most polarisable axis", "methods_and_checks": ["DFT in VASP at 0 K, in small ordered cells, from structures that the learned potential PET-MAD proposed. Each functional has its own relaxations. For such cells it has no check against measurements. A doped cell is one arrangement in one shape of cell, either of which can decide the sign of a change."], "members": [{"member": "Ba", "note": "As the cell repeats, its added Ta and Sc atoms form endless rows of sites under 4 Å apart. Its own record lists a doubt.", "r²SCAN+rVV10": 53.0, "PBEsol": 62.3, "LDA": 54.5}, {"member": "Sr", "note": "As the cell repeats, its added Ta and Sc atoms form endless rows of sites under 4 Å apart. Its own record lists a doubt.", "r²SCAN+rVV10": 35.6, "PBEsol": 38.9, "LDA": 33.1}], "agreement": {"margin": 1.6, "all methods": {"on_each_member's_sign": {"agree": 2, "disagree": 0}, "on_each_pair's_order": {"agree": 1, "disagree": 0}}, "PBEsol against r²SCAN+rVV10": {"on_each_member's_sign": {"agree": 2, "disagree": 0}, "on_each_pair's_order": {"agree": 1, "disagree": 0}, "mean_difference": 6.3, "mean_absolute_difference_as_percent_of_the_mean_size": 14.2, "mean_absolute_difference_in_changes_between_members_as_percent_of_their_mean_size": 34.5}, "LDA against r²SCAN+rVV10": {"on_each_member's_sign": {"agree": 2, "disagree": 0}, "on_each_pair's_order": {"agree": 1, "disagree": 0}, "mean_difference": -0.5, "mean_absolute_difference_as_percent_of_the_mean_size": 4.5, "mean_absolute_difference_in_changes_between_members_as_percent_of_their_mean_size": 23.0}}}, {"quantity": "the gap, in eV", "methods_and_checks": ["DFT in VASP at 0 K, in small ordered cells, from structures that the learned potential PET-MAD proposed. Each functional has its own relaxations, but for the hybrids and any G₀W₀, which are on the r²SCAN+rVV10 structures. Of the checks against measurements that bear on such cells, HSE06 passed 1 and missed none, as the members' records say. A doped cell is one arrangement in one shape of cell, either of which can decide the sign of a change."], "members": [{"member": "Ba", "note": "As the cell repeats, its added Ta and Sc atoms form endless rows of sites under 4 Å apart. Its own record lists a doubt.", "r²SCAN+rVV10": 3.31, "PBEsol": 2.84, "LDA": 2.85, "HSE06": 4.31, "dielectric-dependent hybrid": 4.63}, {"member": "Sr", "note": "As the cell repeats, its added Ta and Sc atoms form endless rows of sites under 4 Å apart. Its own record lists a doubt.", "r²SCAN+rVV10": 3.84, "PBEsol": 3.31, "LDA": 3.29, "HSE06": 4.92, "dielectric-dependent hybrid": 5.34}], "agreement": {"margin": 0.02, "all methods": {"on_each_member's_sign": {"agree": 2, "disagree": 0}, "on_each_pair's_order": {"agree": 1, "disagree": 0}}, "PBEsol against r²SCAN+rVV10": {"on_each_member's_sign": {"agree": 2, "disagree": 0}, "on_each_pair's_order": {"agree": 1, "disagree": 0}, "mean_difference": -0.5, "mean_absolute_difference_as_percent_of_the_mean_size": 14.0, "mean_absolute_difference_in_changes_between_members_as_percent_of_their_mean_size": 11.3}, "LDA against r²SCAN+rVV10": {"on_each_member's_sign": {"agree": 2, "disagree": 0}, "on_each_pair's_order": {"agree": 1, "disagree": 0}, "mean_difference": -0.505, "mean_absolute_difference_as_percent_of_the_mean_size": 14.1, "mean_absolute_difference_in_changes_between_members_as_percent_of_their_mean_size": 17.0}, "HSE06 against r²SCAN+rVV10": {"on_each_member's_sign": {"agree": 2, "disagree": 0}, "on_each_pair's_order": {"agree": 1, "disagree": 0}, "mean_difference": 1.04, "mean_absolute_difference_as_percent_of_the_mean_size": 29.1, "mean_absolute_difference_in_changes_between_members_as_percent_of_their_mean_size": 15.1}, "dielectric-dependent hybrid against r²SCAN+rVV10": {"on_each_member's_sign": {"agree": 2, "disagree": 0}, "on_each_pair's_order": {"agree": 1, "disagree": 0}, "mean_difference": 1.41, "mean_absolute_difference_as_percent_of_the_mean_size": 39.4, "mean_absolute_difference_in_changes_between_members_as_percent_of_their_mean_size": 34.0}}}]}